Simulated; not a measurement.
{"conductor": "Au (fcc)", "boundary": "Σ5 (310)[001] symmetric tilt boundary", "disorientation_deg": 36.9, "series": ["The resistance of grain boundaries in Au (fcc): symmetric tilt about [001]", "The resistance of grain boundaries in Au (fcc): the misorientation of the (310) twin, on other planes through [001]", "The resistance of the Σ5 (310)[001] symmetric tilt boundary in cubic conductors"], "method": "Landauer transmission at zero bias between two semi-infinite perfect crystals, from plane-wave PAW DFT in our DFT code, in r²SCAN, PBEsol, LAK (the meta-GGA of Lebeda, Aschebrock and Kümmel) and PBEsol+SOC (with spin–orbit coupling), all on one structure. The junction's potential comes from a slab of 149 atoms, with about 15 Å or more of each crystal, k-points that span 38 Å or more, a Gaussian smearing of 0.1 eV and no search for lower electronic states. Each crystal's potential comes from a bulk run of its own. The plane waves fade out smoothly around 420 eV in r²SCAN, 330 eV in PBEsol, 570 eV in LAK and 330 eV in PBEsol+SOC. The conductance per area, G, is averaged over the electrons' energies at 300 K, with the atoms at rest, and is summed over 1,445 inequivalent k-points in r²SCAN, which the program refined. With G₁ and G₂ the perfect crystals' ballistic conductances, the specific resistance is 1/G − (1/G₁ + 1/G₂)/2, a formula that takes the arriving electrons' directions to be randomised. 1 fΩ m² is 10⁻¹⁵ Ω m². In r²SCAN, PBEsol, LAK and PBEsol+SOC we left out the program's second self-consistent run, at 300 K and on refined k-points.", "structure_found_by": "The clean boundary is flat, ordered and at 0 K. 6,749 trials on interatomic potentials, ranked by the learned potential PET-MAD, proposed its forms. r²SCAN relaxed the best in a periodic bicrystal, whose boundaries are about 12 Å apart, and this is the lowest that ended soundly, or the simplest that ties with it. It was then set between two perfect crystals at r²SCAN's lattice, which were held at the offset of that bicrystal's grains, and r²SCAN relaxed the 19 Å between them again, in a slab with about 7 Å or more of each.", "tests": "On 15 ordered grain boundaries in 11 conductors, 25 Å of each crystal in the slab changed the resistance by at most 0.5%. Relaxing a region about 10 Å thicker around each of those boundaries changed its resistance by at most 2%. As a second code, SIESTA with TBtrans repeated 200 of our smaller ordered boundaries in PBEsol, on the same structures and by the same formula. Of those, 95 had a guest, and 183 were drawn at random. It gave no result on 2 more. Our DFT code's whole resistance differed from SIESTA's by a median 1.3%, and by at most 20%.", "lab_check": "This method missed its lab check. As a share of what measured polycrystals show for each boundary crossed, which is itself uncertain by up to twofold, the median resistance of clean coincidence boundaries was about 90% in Al, 20% in Cu and 20% in Ni. Against less certain measurements it was about 50% in Au and 80% in Mo. Aluminium's coherent twin resisted 9 times as much as in its one measurement, in each of two programs. Earlier studies by this method missed too, as real boundaries in bulk metals resisted more than the calculated ones.", "results": {"r²SCAN": {"specific_resistance_fOhm_m2": 0.211, "conductance_per_fOhm_m2": 0.7482, "perfect_crystal's_ballistic_conductance_per_fOhm_m2": 0.889, "percent_of_channels_reflected": 15.8, "program's_estimate_of_the_k_sum's_error_in_the_conductance_percent": 0.3}, "PBEsol": {"specific_resistance_fOhm_m2": 0.233, "conductance_per_fOhm_m2": 0.736, "perfect_crystal's_ballistic_conductance_per_fOhm_m2": 0.888, "percent_of_channels_reflected": 17.1, "program's_estimate_of_the_k_sum's_error_in_the_conductance_percent": 0.3}, "LAK": {"specific_resistance_fOhm_m2": 0.19, "conductance_per_fOhm_m2": 0.7595, "perfect_crystal's_ballistic_conductance_per_fOhm_m2": 0.888, "percent_of_channels_reflected": 14.5, "program's_estimate_of_the_k_sum's_error_in_the_conductance_percent": 0.3}, "PBEsol+SOC": {"specific_resistance_fOhm_m2": 0.265, "conductance_per_fOhm_m2": 0.7192, "perfect_crystal's_ballistic_conductance_per_fOhm_m2": 0.888, "percent_of_channels_reflected": 19.0, "program's_estimate_of_the_k_sum's_error_in_the_conductance_percent": 0.3}}, "range_across_methods_as_percent_of_their_mean": 33.0, "resistivity_that_one_such_boundary_across_a_line_every_10_nm_would_add_uOhm_cm": {"r²SCAN": 2.11, "PBEsol": 2.33, "LAK": 1.9, "PBEsol+SOC": 2.65}, "copper_calculated_likewise": {"boundary": "Σ5 (310)[001] symmetric tilt boundary", "specific_resistance_fOhm_m2": {"r²SCAN": 0.153, "PBEsol": 0.152, "LAK": 0.157}, "this_boundary's_over_that": {"r²SCAN": 1.4, "PBEsol": 1.5, "LAK": 1.2}}, "the_boundary": {"about": "In r²SCAN, for the clean boundary in the periodic bicrystal. A bond joins atoms within 3.52 Å. An atom is disturbed if its neighbours lie, as a root mean square, over a tenth of the shortest bond from their places in either grain.", "lattice_constants_A": [4.124, 4.124, 4.124], "energy_J_m2": 0.393, "excess_volume_A3_per_A2": 0.33, "repeat's_area_A2": 53.8, "the_boundary's_plane_is": "no mirror or glide plane", "disturbed_atoms_per_nm2": 35.3, "net_bonds_missing_per_nm2": 22.3, "shortest_distances_A": {"bicrystal": {"Au–Au": 2.73}, "bulk": {"Au–Au": 2.92}}}, "its_electrons": {"method": "r²SCAN", "percent_reflected_at_0.15_eV_below_the_Fermi_level_at_it_and_0.15_eV_above": [15, 16, 17], "least_and_most_Bader_charge_e": {"between_the_crystals": {"Au": [-0.03, 0.02]}, "in_the_lower_crystal": {"Au": 0.0}}}, "structure": {"repeat_in_the_plane_A": [[4.1245, 6.5214, 0.0], [-4.1245, 6.5214, 0.0]], "lower_crystal": {"fills_the_heights_below_A": 2.889, "vectors_A": [[-4.1245, 0.0, 0.0], [0.0, -6.5214, 0.0], [2.0622, -1.9564, 0.6521]], "atoms_A": [["Au", 1.032, 4.541, 6.475]]}, "atoms_between_A": [["Au", 3.094, 7.813, 3.219], ["Au", -1.03, 7.814, 3.216], ["Au", -3.098, 5.862, 3.866], ["Au", 1.037, 5.862, 3.866], ["Au", -1.03, 3.915, 4.501], ["Au", -1.03, 10.436, 4.528], ["Au", 1.042, 1.958, 5.175], ["Au", 1.022, 8.479, 5.174], ["Au", -1.03, 6.512, 5.821], ["Au", 3.094, 6.542, 5.829], ["Au", 1.021, 4.57, 6.486], ["Au", 1.043, 11.092, 6.486], ["Au", -1.03, 2.664, 7.084], ["Au", -1.03, 9.139, 7.158], ["Au", -3.025, 7.181, 7.773], ["Au", 0.964, 7.181, 7.772], ["Au", 3.094, 5.193, 8.361], ["Au", -1.031, 5.236, 8.515], ["Au", 0.998, 3.303, 9.16], ["Au", 1.065, 9.825, 9.159], ["Au", 3.093, 7.767, 9.481], ["Au", -1.03, 7.862, 9.837], ["Au", -3.115, 5.99, 10.486], ["Au", 1.053, 5.988, 10.486], ["Au", -1.03, 10.59, 10.947], ["Au", -1.031, 4.346, 11.269], ["Au", 0.485, 1.961, 11.643], ["Au", 1.575, 8.482, 11.642], ["Au", -1.032, 8.383, 12.61], ["Au", 3.093, 6.355, 12.804], ["Au", 1.196, 4.275, 13.058], ["Au", 0.866, 10.796, 13.058], ["Au", -1.031, 5.891, 13.713], ["Au", -3.197, 7.812, 14.318], ["Au", 1.134, 7.813, 14.317], ["Au", -1.031, 3.303, 14.822], ["Au", -1.032, 9.89, 14.988], ["Au", 1.047, 5.287, 15.664], ["Au", -3.11, 5.287, 15.664], ["Au", 3.093, 7.23, 16.248], ["Au", -1.032, 7.247, 16.26], ["Au", 1.05, 9.185, 16.879], ["Au", 1.011, 2.664, 16.879], ["Au", -1.032, 4.607, 17.572], ["Au", -1.032, 11.145, 17.575], ["Au", 1.027, 6.588, 18.224], ["Au", -3.091, 6.588, 18.224], ["Au", -1.032, 8.534, 18.859], ["Au", -1.032, 2.013, 18.873], ["Au", 1.033, 3.957, 19.51], ["Au", 1.028, 10.479, 19.51], ["Au", -1.032, 5.915, 20.178], ["Au", 3.093, 5.915, 20.177], ["Au", -3.094, 7.866, 20.826], ["Au", 1.03, 7.866, 20.826], ["Au", -1.032, 3.3, 21.477], ["Au", -1.032, 9.818, 21.471]], "upper_crystal": {"fills_the_heights_above_A": 21.801, "vectors_A": [[4.1245, 0.0, 0.0], [0.0, 6.5214, 0.0], [-2.0622, 1.9564, 0.6521]], "atoms_A": [["Au", -1.032, 8.502, 18.866]]}}, "run_times": ["r²SCAN relaxation between two leads, in our DFT code (101 atoms): 18 s on one H200.", "r²SCAN transmission in our DFT code (149 atoms): 3,791 s on 32 vCPUs (AMD EPYC).", "PBEsol transmission in our DFT code (149 atoms): 2,871 s on 32 vCPUs (AMD EPYC).", "LAK transmission in our DFT code (149 atoms): 5,764 s on 32 vCPUs (AMD EPYC).", "PBEsol+SOC transmission in our DFT code (149 atoms): 1,333 s on one H100."]}